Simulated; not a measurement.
{"formula": "Al2O3", "crystal": "Al2O3", "space_group": "R-3c", "property": "how much a point defect lowers the lattice thermal conductivity", "of": {"defect": "Zn between the atoms", "charge": 2, "unpaired_electrons": 0, "masses_amu": {"Zn": 65.4}, "1e20_per_cm3_as_percent_of_the_atoms": 0.085}, "series": ["Defects between the atoms in Al2O3, at a charge of +2, as scatterers of heat", "Zn between the atoms in Al2O3, at each charge, as a scatterer of heat", "Zn between the atoms in different crystals, at a charge of +2, as a scatterer of heat"], "method": {"programs": "VASP 6.6.1 for the forces, phono3py 4.13 for three-phonon scattering and the Boltzmann equation, FourPhonon 1.3 for four-phonon scattering, and our own scripts for the sum over the three lowest branches, isotope scattering (by Tamura's formula), relaxations, force constants and T-matrix", "steps": ["The defect's spin and starting structure were taken from a separate search of ours in VASP, among several structures. By that search's energies in r²SCAN, set against HSE06's band edges, this is its stable charge for Fermi levels from 0 to 6.68 eV above the valence-band top, in a gap of 8.11 eV.", "It was relaxed in r²SCAN in supercells of 80 and 160 sites, and from r²SCAN's structure in HSE06 and in PBEsol in 80, each at that method's own lattice constants, in a uniform background charge. Its distances and stretching constants are given for the large supercell in r²SCAN, and for the small one in the other two.", "In each of those, force constants were calculated for the guest and its first neighbours, and for any far-moved or spin-bearing atoms and their neighbours, by moves of ±0.02 Å, with symmetry used for equivalent atoms. In r²SCAN's small supercell that was done for the nearest 15 atoms, out to about the second neighbours, and every method takes the outer ones' part from there. In r²SCAN's large supercell it was also done for 8 atoms at the ends of the bonds beyond those that the strain weakens most, and every method takes their part from there. HSE06 and PBEsol take the change from the small supercell to the large one from r²SCAN. Further out, to about 8 Å, the change in the force constants comes from the defect's strain and the pure crystal's third-order constants.", "Each phonon's rate of scattering is the T-matrix's, which holds to all orders for one defect in an endless crystal (after Mingo and others, 2010). It's averaged over the defect's orientations, multiplied by the concentration, and added to the phonon's other rates. A rate that is given for a frequency is a weighted mean over the phonons within about 12% of it, each scaled to it as the fourth power (or within about 20% and as the square, for the pure crystal's). So near a sharp resonance it can be far from the rate at that very frequency. Mass and bonds interfere, so their separate parts don't add up to the whole. A resonance here is a frequency at which one scattering channel's phase shift rises through an odd multiple of π/2, where that channel scatters as strongly as it can. It may be sharp or very broad, and is counted only if the shift goes on by at least 0.1π before it falls back. The shifts are found with the crystal's spectrum smoothed over about 0.2% of its highest frequency, so a resonance that needs a sharper feature of that spectrum, such as a flat band's edge, isn't counted. In 200 tests on coarser grids of frequencies and wavevectors, 96% gave the same result within 3%. In the others the lowest resonance moved by up to 60%, or was found on only one grid.", "The pure crystal was relaxed in each method, at 0 K and with no thermal expansion. HSE06's was relaxed in r²SCAN with the hybrid's change in the forces and stress added, as found in a supercell of 80 atoms.", "Its harmonic force constants come from moving each atom by ±0.02 Å, in r²SCAN in a supercell of 160 atoms. HSE06's and PBEsol's are those, plus the method's own difference from r²SCAN in 80 atoms. Each supercell has one k-point, away from Γ, and a cutoff of 420 eV. The dipoles' long-range part has VASP's Born charges in PBEsol, and the electronic permittivity in r²SCAN from our DFT code. It's multiplied by 1.01 in HSE06 and 0.92 in PBEsol, as fitted to their distant force constants.", "Its third- and fourth-order constants were fitted to the forces in small, randomly shaken supercells, in r²SCAN and in PBEsol. HSE06 has no fit of its own. It takes r²SCAN's, with the third order multiplied by 0.99, the ratio of the two methods' cubic forces in one shaken supercell.", "The conductivity is the lattice's alone, with three-phonon, four-phonon and natural isotope scattering, and is a mean over directions unless one is named. Relaxation times were summed over a mesh of 2,535 wavevectors, except in the three lowest branches, which our own script summed over 6,000 distinct ones that crowd towards Γ. There the three- and four-phonon rates are interpolated, with the three-phonon ones near Γ calculated on meshes two and four times as fine. For longer waves than were calculated, both are taken to fall as the square of the frequency. What the full solution of the Boltzmann equation adds to the relaxation times' result was taken from a mesh of 441 wavevectors, and the tunnelling between branches was added."], "known_error": "This method missed our pass mark against measurements at 300 K. For 11 impurities that give few free carriers, r²SCAN's added thermal resistivity is typically off by a factor of 1.6, either way, where the mark was 1.5. The worst three are off by 2.5 to 3, and the conductivity itself typically by 22%. Of 21 pairs of their samples that differ clearly, 15 are in the right order. A twelfth impurity gave no result. No oxide or interstitial is in that check. It's much worse for dopants that give free carriers. For five in Si, 3C-SiC and GaN, the measured added resistivity is typically four times r²SCAN's, and can be far more, probably because the carriers' own scattering is left out. So these values aren't those of a crystal with that many free carriers. The change in the force constants is cut off beyond the nearest atoms, in every method alike. Against r²SCAN's own forces for a frozen sound wave, on ten dopants, that put the bonds' part of the scattering off by about 10% in the middle of the acoustic band, and by a typical factor of 1.5 (2.7 at worst) at the lowest frequencies tested, either way. Against published calculations of 12 defects, r²SCAN's added resistivity is within 40% for nine. For three shallow dopants it's about two to four times smaller than theirs, which we haven't explained."}, "results": {"r²SCAN": {"mean_conductivity_at_300_K_without_free_carriers_W_per_m_K": {"pure": 38.8, "1e17 per cm³": 38.8, "1e18 per cm³": 38.7, "1e19 per cm³": 37.2, "1e20 per cm³": 28.8, "1e21 per cm³": 14.5}, "defects_per_cm3_that_lower_it_by": {"a tenth": 2.7e+19, "half": 4.3e+20}, "with_1e20_defects_per_cm3": {"fall_at_300_K_percent": 26, "added_thermal_resistivity_at_300_K_m_K_per_kW": 8.9, "conductivity_at_300_K_with_part_of_the_scattering_W_per_m_K": {"the change of the bonds alone, as if the guest had no mass": 30.7}, "other_conductivities_W_per_m_K": {"across c, at 300 K": {"pure": 38.9, "with_defects": 29.0}, "along c, at 300 K": {"pure": 38.7, "with_defects": 28.6}, "at 200 K": {"pure": 76.0, "with_defects": 47.6}, "at 400 K": {"pure": 26.5, "with_defects": 21.4}, "at 600 K": {"pure": 16.7, "with_defects": 14.7}, "with boundaries that limit free paths to 20 nm, at 300 K": {"pure": 13.3, "with_defects": 10.4}, "with boundaries that limit free paths to 100 nm, at 300 K": {"pure": 22.5, "with_defects": 16.2}, "with boundaries that limit free paths to 1000 nm, at 300 K": {"pure": 32.2, "with_defects": 22.9}}, "below_which_half_of_the_heat_is_carried_by_relaxation_times_at_300_K": {"frequency_THz": {"pure": 5.1}, "free_path_nm": {"pure": 53}}, "mean_scattering_rates_of_phonons_at_300_K_per_ns": {"2 THz": {"by_the_defects": 1.4, "by_their_bonds_alone": 0.97, "in_the_pure_crystal": 33}, "3 THz": {"by_the_defects": 8.6, "by_their_bonds_alone": 5.1, "in_the_pure_crystal": 75}, "4 THz": {"by_the_defects": 83, "by_their_bonds_alone": 18, "in_the_pure_crystal": 130}, "6 THz": {"by_the_defects": 170, "by_their_bonds_alone": 140, "in_the_pure_crystal": 260}, "8 THz": {"by_the_defects": 190, "by_their_bonds_alone": 190, "in_the_pure_crystal": 360}, "12 THz": {"by_the_defects": 190, "by_their_bonds_alone": 190, "in_the_pure_crystal": 350}}}, "lowest_resonance": {"frequency_THz": 4.4}, "the_guest's_neighbours": [{"to": "6 O", "distance_Å": 1.99, "stretching_constant_eV_per_Å2": 6.7}, {"to": "2 Al", "distance_Å": 2.26, "stretching_constant_eV_per_Å2": 10.3}], "principal_stiffnesses_against_moving_that_atom_alone_eV_per_Å2": {"Zn": [15.5, 15.5, 29.5]}}, "HSE06": {"mean_conductivity_at_300_K_without_free_carriers_W_per_m_K": {"pure": 36.7, "1e17 per cm³": 36.7, "1e18 per cm³": 36.5, "1e19 per cm³": 35.2, "1e20 per cm³": 27.5, "1e21 per cm³": 13.9}, "defects_per_cm3_that_lower_it_by": {"a tenth": 2.8e+19, "half": 4.5e+20}, "with_1e20_defects_per_cm3": {"fall_at_300_K_percent": 25, "added_thermal_resistivity_at_300_K_m_K_per_kW": 9.1, "conductivity_at_300_K_with_part_of_the_scattering_W_per_m_K": {"the change of the bonds alone, as if the guest had no mass": 29.2}, "other_conductivities_W_per_m_K": {"across c, at 300 K": {"pure": 36.7, "with_defects": 27.6}, "along c, at 300 K": {"pure": 36.6, "with_defects": 27.3}, "at 200 K": {"pure": 71.3, "with_defects": 45.2}, "at 400 K": {"pure": 25.2, "with_defects": 20.5}, "at 600 K": {"pure": 15.9, "with_defects": 14.0}, "with boundaries that limit free paths to 20 nm, at 300 K": {"pure": 12.9, "with_defects": 10.2}, "with boundaries that limit free paths to 100 nm, at 300 K": {"pure": 21.5, "with_defects": 15.6}, "with boundaries that limit free paths to 1000 nm, at 300 K": {"pure": 30.5, "with_defects": 22.0}}, "below_which_half_of_the_heat_is_carried_by_relaxation_times_at_300_K": {"frequency_THz": {"pure": 5.1}, "free_path_nm": {"pure": 51}}, "mean_scattering_rates_of_phonons_at_300_K_per_ns": {"2 THz": {"by_the_defects": 1.6, "by_their_bonds_alone": 1.1, "in_the_pure_crystal": 35}, "3 THz": {"by_the_defects": 9.4, "by_their_bonds_alone": 5.8, "in_the_pure_crystal": 80}, "4 THz": {"by_the_defects": 87, "by_their_bonds_alone": 20, "in_the_pure_crystal": 140}, "6 THz": {"by_the_defects": 180, "by_their_bonds_alone": 160, "in_the_pure_crystal": 280}, "8 THz": {"by_the_defects": 190, "by_their_bonds_alone": 190, "in_the_pure_crystal": 380}, "12 THz": {"by_the_defects": 190, "by_their_bonds_alone": 200, "in_the_pure_crystal": 380}}}, "lowest_resonance": {"frequency_THz": 4.5}, "the_guest's_neighbours": [{"to": "6 O", "distance_Å": 1.99, "stretching_constant_eV_per_Å2": 6.7}, {"to": "2 Al", "distance_Å": 2.27, "stretching_constant_eV_per_Å2": 10.3}], "principal_stiffnesses_against_moving_that_atom_alone_eV_per_Å2": {"Zn": [15.8, 15.8, 29.9]}}, "PBEsol": {"mean_conductivity_at_300_K_without_free_carriers_W_per_m_K": {"pure": 35.9, "1e17 per cm³": 35.9, "1e18 per cm³": 35.7, "1e19 per cm³": 34.4, "1e20 per cm³": 26.8, "1e21 per cm³": 13.5}, "defects_per_cm3_that_lower_it_by": {"a tenth": 2.8e+19, "half": 4.4e+20}, "with_1e20_defects_per_cm3": {"fall_at_300_K_percent": 25, "added_thermal_resistivity_at_300_K_m_K_per_kW": 9.4, "conductivity_at_300_K_with_part_of_the_scattering_W_per_m_K": {"the change of the bonds alone, as if the guest had no mass": 28.6}, "other_conductivities_W_per_m_K": {"across c, at 300 K": {"pure": 36.1, "with_defects": 27.1}, "along c, at 300 K": {"pure": 35.5, "with_defects": 26.3}, "at 200 K": {"pure": 69.5, "with_defects": 43.8}, "at 400 K": {"pure": 24.7, "with_defects": 20.0}, "at 600 K": {"pure": 15.6, "with_defects": 13.7}, "with boundaries that limit free paths to 20 nm, at 300 K": {"pure": 12.7, "with_defects": 10.0}, "with boundaries that limit free paths to 100 nm, at 300 K": {"pure": 21.2, "with_defects": 15.4}, "with boundaries that limit free paths to 1000 nm, at 300 K": {"pure": 29.9, "with_defects": 21.5}}, "below_which_half_of_the_heat_is_carried_by_relaxation_times_at_300_K": {"frequency_THz": {"pure": 5.0}, "free_path_nm": {"pure": 49}}, "mean_scattering_rates_of_phonons_at_300_K_per_ns": {"2 THz": {"by_the_defects": 1.7, "by_their_bonds_alone": 1.1, "in_the_pure_crystal": 36}, "3 THz": {"by_the_defects": 11, "by_their_bonds_alone": 6.1, "in_the_pure_crystal": 81}, "4 THz": {"by_the_defects": 180, "by_their_bonds_alone": 21, "in_the_pure_crystal": 140}, "6 THz": {"by_the_defects": 170, "by_their_bonds_alone": 160, "in_the_pure_crystal": 280}, "8 THz": {"by_the_defects": 180, "by_their_bonds_alone": 180, "in_the_pure_crystal": 360}, "12 THz": {"by_the_defects": 200, "by_their_bonds_alone": 200, "in_the_pure_crystal": 380}}}, "lowest_resonance": {"frequency_THz": 4.2}, "the_guest's_neighbours": [{"to": "6 O", "distance_Å": 2.0, "stretching_constant_eV_per_Å2": 6.1}, {"to": "2 Al", "distance_Å": 2.27, "stretching_constant_eV_per_Å2": 10.1}], "principal_stiffnesses_against_moving_that_atom_alone_eV_per_Å2": {"Zn": [14.1, 14.1, 28.0]}}}, "agreement": "At 300 K, 1e20 of these defects per cm³ lower the mean conductivity by 26% in r²SCAN, 25% in HSE06 and 25% in PBEsol. So the methods agree closely on the added resistivity, whose largest value is 1.06 times the smallest. The lowest resonance is at 4.4 THz in r²SCAN, 4.5 THz in HSE06 and 4.2 THz in PBEsol.", "structure": {"host": {"cell_in_Å": {"r²SCAN": {"a": 4.754, "c": 12.98}, "HSE06": {"a": 4.751, "c": 12.973}, "PBEsol": {"a": 4.773, "c": 13.008}}, "sites_in_r²SCAN": [["Al", "12c", 0.0, 0.0, 0.1482], ["O", "18e", 0.3063, 0.0, 0.25]], "starting_structure": "a measured one from the Crystallography Open Database"}, "the_guest's_place_in_r²SCAN_as_fractions_of_the_cell": [0.0, 0.0, 0.0], "nearby_atoms_in_r²SCAN_in_Å_from_the_guest_with_x_along_a_and_y_in_the_plane_of_a_and_b": [["Zn", 0.0, 0.0, 0.0], ["O", 0.87, 1.39, 1.13], ["O", -1.63, 0.06, 1.13], ["O", 0.76, -1.45, 1.13], ["O", -0.87, -1.39, -1.13], ["O", -0.77, 1.45, -1.13], ["O", 1.63, -0.06, -1.13], ["Al", 0.0, 0.0, 2.26], ["Al", 0.0, 0.0, -2.26], ["Al", 2.44, 1.42, -0.25], ["Al", 2.45, -1.41, 0.25], ["Al", -2.45, 1.41, -0.25], ["Al", 0.0, -2.82, -0.25], ["Al", -2.44, -1.42, 0.25], ["Al", 0.0, 2.82, 0.25]]}, "notes": {"on all the methods": ["These values are for this defect alone, spread at random, with no clusters or precipitates. The higher concentrations may be far more than the crystal can dissolve.", "A charged defect comes with free carriers or with other defects that balance its charge, and their own scattering is left out, as is any heat that carriers conduct. For a shallow dopant, the free carriers can scatter more than the dopant does.", "The charge's pull on the ions is included only within the supercell. In 16 tests in r²SCAN, carrying it on to 11 Å by Coulomb's law typically raised the added resistivity by about 10% (from −4 to +21%), so it's probably a little low here, unless other charges screen that pull. The rates at the lowest frequencies typically rose by half, and at most nearly threefold, while some others fell. In 56 more tests it moved the lowest resonance by over 10% in about a tenth, and at most by a factor of two.", "Spin–orbit coupling is left out.", "In r²SCAN, the added resistivity at 1e20 per cm³ changes by 0.29% without the finest mesh of wavevectors, by relaxation times, and by 0.29% if the second neighbours' own force constants come from the strain alone.", "One of the pure crystal's shear moduli can be found from its long waves in two ways, which elasticity requires to agree. As speeds of sound, they differ by 7% in r²SCAN, probably from errors in the supercell's most distant force constants. ", "The pure crystal's own force constants and scattering rates were calculated once beforehand, in 304 core-hours, which the runs below leave out.", "VASP prints its BRMIX warning once in a charged cell's first, rough run, since that starts from neutral atoms' density. That one is harmless."]}, "run_times": ["r²SCAN relaxation in VASP, 3 runs (81 to 161 atoms): 237 to 1,822 s each on 16 vCPUs (AMD EPYC, Intel Xeon).", "r²SCAN force constants in VASP, 4 runs (81 to 161 atoms): 995 to 2,770 s each on 16 vCPUs (AMD EPYC, Intel Xeon).", "the change in the force constants, and the supercell's stability, 5 runs: 1 to 2 s each on 4 vCPUs (AMD EPYC, Intel Xeon).", "the T-matrix, and the Boltzmann equation in phono3py, 3 runs: 184 to 239 s each on 16 vCPUs (Intel Xeon).", "the scattering's phase shifts, for any resonances, 3 runs: 69 to 73 s each on 16 vCPUs (Intel Xeon).", "HSE06 relaxation in VASP (81 atoms): 477 s on 16 vCPUs (AMD EPYC).", "HSE06 force constants in VASP (81 atoms): 3,201 s on 16 vCPUs (Intel Xeon).", "PBEsol relaxation in VASP (81 atoms): 83 s on 16 vCPUs (AMD EPYC).", "PBEsol force constants in VASP (81 atoms): 310 s on 16 vCPUs (Intel Xeon)."]}